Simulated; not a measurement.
{"formula": "KHTeOF4", "space_group": "P2_1", "property": "phonon spectrum", "method": {"name": "harmonic phonons by finite displacements in r²SCAN", "program": "The DFT code for the forces and phonopy 4.13 for the dynamical matrices, with our own scripts for the force constants, their interpolation and the sums", "known_error": "In our tests of r²SCAN on insulators without moments, the highest optical frequency at Γ, without any longitudinal shift, was typically 1.3% from the measured one (91 crystals) and the entropy at 298 K 1.2% (62), with nine in ten within about 6 and 4%, but one soft polar mode was 30% too low. Those tests had phonopy's usual interpolation, and not this one, which hasn't been tested against measurement. It's least sure for the softest sound waves, which it can make too stiff or too soft, and so for the displacements, above all in layers, chains or molecules."}, "notes": ["The force constants are from frozen waves at 8 distinct wavevectors, on a superlattice that is at least 9 Å across. One further wave was calculated apart, and the interpolation doesn't use it.", "The LO–TO splitting is from Born charges and ε∞ found by perturbation theory with r²SCAN.", "The optical frequencies at Γ are without the shift of the longitudinal modes.", "On a superlattice under 10 Å across the displacements may be off by 5% or more, since it has few of the long waves on which they rest.", "The sums over the modes are given whether or not the crystal survives to each temperature, and leave out anharmonicity and thermal expansion.", "An instability between the calculated wavevectors could be missed, as could a weak one to a uniform strain.", "The Debye temperature is that of a Debye spectrum with the same mean frequency, and can lie far from the usual one, which rests on the sound waves.", "Wavevectors q are in the reciprocal axes of the conventional cell.", "The values leave out spin–orbit coupling.", "The remaining notes are on the crystal's structure and ground state.", "The gap of a halide in r²SCAN is typically 25 to 35% too narrow, by our tests."], "caution": "The crystal's structure or ground state is in some doubt; see the notes after the results.", "values": {"has_imaginary_modes": false, "highest_frequency_cm-1": 3490, "optical_frequencies_at_gamma_cm-1": [50, 55, 56, 59, 70, 81, 88, 102, 109, 118, 122, 124, 134, 136, 141, 150, 161, 163, 166, 212, 215, 218, 222, 255, 264, 334, 344, 367, 371, 387, 397, 420, 434, 451, 469, 490, 513, 656, 661, 664, 673, 1143, 1143, 3452, 3452], "highest_longitudinal_frequency_at_gamma_cm-1": 3489, "frequencies_at_zone_boundary_cm-1": {"q = (1/2, 0, 0)": [19, 37, 52, 52, 64, 67, 72, 73, 93, 103, 105, 110, 122, 122, 126, 129, 134, 147, 163, 164, 168, 175, 200, 211, 219, 230, 276, 297, 336, 344, 354, 362, 393, 402, 419, 454, 469, 474, 499, 526, 649, 668, 673, 674, 1141, 1147, 3476, 3486], "q = (0, 0, 1/2)": [20, 32, 42, 43, 55, 56, 62, 68, 84, 89, 97, 115, 119, 120, 122, 136, 145, 146, 155, 155, 165, 166, 214, 216, 217, 224, 263, 266, 337, 341, 372, 379, 402, 406, 416, 443, 451, 479, 496, 507, 656, 662, 676, 678, 1143, 1150, 3452, 3452], "q = (0, 1/2, 0)": [27, 27, 36, 36, 55, 55, 70, 70, 92, 92, 101, 101, 122, 122, 129, 129, 146, 146, 152, 152, 169, 169, 210, 210, 221, 221, 259, 259, 343, 343, 370, 370, 393, 393, 441, 441, 479, 479, 519, 519, 666, 666, 673, 673, 1143, 1143, 3453, 3453], "q = (0, 1/2, 1/2)": [30, 30, 48, 48, 61, 61, 71, 71, 85, 85, 103, 103, 120, 120, 128, 128, 150, 150, 152, 152, 171, 171, 211, 211, 225, 225, 259, 259, 340, 340, 370, 370, 386, 386, 442, 442, 484, 484, 503, 503, 658, 658, 679, 679, 1144, 1144, 3452, 3452], "q = (1/2, 0, 1/2)": [30, 35, 46, 46, 60, 67, 69, 76, 90, 103, 107, 114, 119, 122, 122, 137, 137, 138, 160, 166, 174, 175, 198, 212, 217, 226, 288, 288, 338, 343, 356, 361, 391, 399, 427, 448, 467, 468, 498, 521, 649, 668, 673, 676, 1143, 1148, 3478, 3484], "q = (1/2, 1/2, 1/2)": [42, 42, 53, 53, 61, 61, 62, 62, 95, 95, 102, 102, 118, 118, 126, 126, 152, 152, 162, 162, 174, 174, 203, 203, 222, 222, 284, 284, 342, 342, 358, 358, 399, 399, 447, 447, 464, 464, 512, 512, 658, 658, 676, 676, 1145, 1145, 3479, 3479], "q = (1/2, 1/2, 0)": [43, 43, 53, 53, 59, 59, 70, 70, 96, 96, 103, 103, 119, 119, 124, 124, 151, 151, 160, 160, 176, 176, 201, 201, 224, 224, 285, 285, 343, 343, 358, 358, 393, 393, 454, 454, 463, 463, 517, 517, 658, 658, 674, 674, 1144, 1144, 3479, 3479]}, "dispersion_cm-1": {"(ζ, 0, 0)": {"ζ = 0": [0, 0, 0, 50, 55, 56, 59, 72, 81, 92, 102, 109, 118, 123, 124, 134, 136, 148, 150, 161, 164, 171, 213, 215, 218, 222, 263, 269, 334, 344, 371, 377, 397, 415, 420, 451, 459, 490, 504, 525, 656, 662, 673, 678, 1143, 1144, 3452, 3485], "ζ = 1/4*": [20, 28, 44, 52, 56, 60, 68, 75, 89, 97, 105, 110, 114, 121, 125, 129, 143, 150, 155, 159, 164, 174, 209, 214, 220, 223, 271, 284, 335, 342, 364, 371, 393, 409, 418, 454, 460, 487, 500, 524, 654, 665, 671, 677, 1141, 1146, 3463, 3486], "ζ = 1/2": [19, 37, 52, 52, 64, 67, 72, 73, 93, 103, 105, 110, 122, 122, 126, 129, 134, 147, 163, 164, 168, 175, 200, 211, 219, 230, 276, 297, 336, 344, 354, 362, 393, 402, 419, 454, 469, 474, 499, 526, 649, 668, 673, 674, 1141, 1147, 3476, 3486]}, "(0, ζ, 0)": {"ζ = 0": [0, 0, 0, 50, 55, 56, 59, 70, 88, 96, 102, 109, 122, 123, 126, 134, 138, 141, 152, 163, 164, 166, 212, 215, 218, 222, 255, 264, 340, 344, 367, 371, 387, 403, 434, 446, 469, 485, 513, 523, 661, 664, 670, 682, 1143, 1143, 3452, 3453], "ζ = 1/4*": [14, 20, 31, 45, 54, 56, 64, 70, 90, 95, 100, 105, 122, 123, 127, 132, 142, 143, 151, 159, 165, 169, 211, 213, 219, 222, 256, 263, 341, 344, 368, 371, 388, 400, 437, 445, 472, 484, 515, 522, 663, 666, 669, 680, 1143, 1143, 3452, 3453], "ζ = 1/2": [27, 27, 36, 36, 55, 55, 70, 70, 92, 92, 101, 101, 122, 122, 129, 129, 146, 146, 152, 152, 169, 169, 210, 210, 221, 221, 259, 259, 343, 343, 370, 370, 393, 393, 441, 441, 479, 479, 519, 519, 666, 666, 673, 673, 1143, 1143, 3453, 3453]}, "(0, 0, ζ)": {"ζ = 0": [0, 0, 0, 50, 55, 56, 59, 70, 81, 88, 102, 109, 118, 124, 129, 136, 140, 150, 152, 161, 163, 168, 212, 215, 218, 224, 263, 265, 334, 344, 371, 378, 397, 410, 420, 440, 451, 479, 490, 514, 656, 663, 673, 680, 1143, 1150, 3452, 3452], "ζ = 1/4*": [14, 19, 34, 46, 53, 55, 61, 70, 82, 89, 99, 112, 118, 121, 126, 136, 143, 149, 151, 159, 164, 167, 213, 215, 218, 224, 263, 265, 335, 343, 371, 379, 399, 409, 417, 442, 451, 479, 493, 511, 656, 662, 674, 680, 1143, 1150, 3452, 3452], "ζ = 1/2": [20, 32, 42, 43, 55, 56, 62, 68, 84, 89, 97, 115, 119, 120, 122, 136, 145, 146, 155, 155, 165, 166, 214, 216, 217, 224, 263, 266, 337, 341, 372, 379, 402, 406, 416, 443, 451, 479, 496, 507, 656, 662, 676, 678, 1143, 1150, 3452, 3452]}}, "density_of_states": {"bin_width_cm-1": 200, "percent_of_modes": [46, 24, 13, 8, 0, 4, 0, 0, 0, 0, 0, 0, 0, 0, 0, 0, 0, 4]}, "mean_frequency_cm-1": 429, "mean_frequency_by_element_cm-1": {"K": 121, "H": 1673, "Te": 181, "O": 463, "F": 249}, "debye_temperature_of_the_mean_frequency_K": 824, "widest_gap_cm-1": 2300, "branch_groups": [{"branches": 22, "range_cm-1": [0, 178], "kinetic_energy_percent": {"F": 49, "K": 26, "Te": 18}}, {"branches": 4, "range_cm-1": [198, 230], "kinetic_energy_percent": {"F": 91}}, {"branches": 2, "range_cm-1": [255, 308], "kinetic_energy_percent": {"F": 76, "Te": 20}}, {"branches": 2, "range_cm-1": [334, 344], "kinetic_energy_percent": {"O": 56, "F": 34}}, {"branches": 2, "range_cm-1": [354, 379], "kinetic_energy_percent": {"O": 57, "F": 26}}, {"branches": 8, "range_cm-1": [386, 528], "kinetic_energy_percent": {"F": 85, "Te": 11}}, {"branches": 4, "range_cm-1": [649, 682], "kinetic_energy_percent": {"H": 48, "O": 42}}, {"branches": 2, "range_cm-1": [1141, 1152], "kinetic_energy_percent": {"H": 93}}, {"branches": 2, "range_cm-1": [3452, 3490], "kinetic_energy_percent": {"H": 94}}], "zero_point_energy_meV_per_atom": 79.8, "vibrational_free_energy_meV_per_atom": {"50 K": 79, "100 K": 75, "200 K": 59, "298 K": 35, "600 K": -75, "1000 K": -275}, "vibrational_entropy_J_per_K_mol_atoms": {"50 K": 4.1, "100 K": 10.2, "200 K": 19.9, "298 K": 27.2, "600 K": 42.0, "1000 K": 53.7}, "isochoric_heat_capacity_J_per_K_mol_atoms": {"50 K": 6.2, "100 K": 11.3, "200 K": 16.8, "298 K": 19.5, "600 K": 22.4, "1000 K": 23.5}, "isochoric_specific_heat_at_298_K_J_per_g_K": 0.6, "mean_on_site_force_constant_N_per_m": {"K": 39, "H": 257, "Te": 488, "O": 426, "F": 97}, "rms_displacement_along_one_axis_at_298_K_Å": {"K": 0.169, "H": 0.199, "Te": 0.139, "O": 0.165, "F": 0.195}, "rms_displacement_along_one_axis_at_0_K_Å": {"K": 0.066, "H": 0.137, "Te": 0.043, "O": 0.07, "F": 0.079}, "rms_displacement_by_axis_at_298_K_Å": {"K": {"a": 0.163, "b": 0.187, "c": 0.158}, "H": {"a": 0.159, "b": 0.229, "c": 0.195}, "Te": {"a": 0.131, "b": 0.149, "c": 0.138}, "O": {"a": 0.138, "b": 0.199, "c": 0.147}, "F": {"a": 0.183, "b": 0.212, "c": 0.189}}}, "structure": {"cell": {"a": 4.965, "b": 6.824, "c": 7.575, "beta": 105.94}, "sites": [["K", "2a", 0.1686, 0, 0.2911], ["H", "2a", 0.25, 0.4582, 0.3713], ["Te", "2a", 0.4436, 0.9358, 0.8294], ["O", "2a", 0.4304, 0.393, 0.3844], ["F", "2a", 0.0866, 0.0158, 0.6321], ["F", "2a", 0.1722, 0.3418, 0.0387], ["F", "2a", 0.3389, 0.6509, 0.7809], ["F", "2a", 0.4009, 0.7038, 0.179]], "relaxed_in": "r²SCAN", "starting_structure": "a calculated one from the Materials Project"}, "ground_state": {"method": "r²SCAN", "program": "dft", "energy_above_hull_meV_per_atom": 0, "magnetic_order": "none"}, "notes_on_the_results": {"notes": ["For the interpolation, each force constant, apart from the dipoles' part, which is summed by Ewald's method, is shared among its pair's periodic images, with weights that fall as the seventh power of their distance, and the shares are then adjusted to meet Born and Huang's conditions of rotational invariance and zero stress. That leaves the modes at the superlattice's own wavevectors as they were calculated.", "Calculated apart, the lowest mode is 12 cm⁻¹ at q = (1/8, 0, 0), where the interpolation gives 13.", "The zone's boundary is listed only where a wave doubles the cell. The softest mode there has 46% of its kinetic energy on Te, 31% on F and 16% on K, and moves the atoms mostly along b. F moves furthest.", "The dispersion's lines are in the reciprocal axes of the conventional cell, and run from Γ up to the wave that doubles the primitive cell. A point with * is interpolated, which is least sure for the lowest branches, and can make a real mode imaginary, or an imaginary one real. At ζ = 0 the longitudinal modes have their shift for that direction. On a superlattice under 10 Å across, a low mode with * can be off by half or more, as one was in our test of HfVGe.", "The remaining notes are on the crystal's structure and ground state.", "The crystal's relaxation moved far from the starting structure."]}, "run_times": {"this_property": ["r²SCAN single point, 50 runs (16 atoms): from 15 s (48 k-points) to 36 s (96 k-points) on 4 vCPUs (AMD EPYC), summing to 15 min.", "r²SCAN single point, 192 runs: from 6 s (32 atoms, 24 k-points) to 80 s (128 atoms, 12 k-points) on 16 vCPUs (AMD EPYC), summing to 63 min.", "r²SCAN DFPT permittivity and Born charges with their ground state (16 atoms, 40 k-points, further k-points of its own for the field's response): 18 s on 16 vCPUs (AMD EPYC).", "phonopy, phonon spectrum and thermal properties from given force constants (16 atoms): 5 s on 4 vCPUs (AMD EPYC).", "phonopy, phonon spectrum and thermal properties from given force constants (16 atoms): 20 s on 1 vCPU (Intel Xeon).", "phonopy, phonon density of states from given force constants (16 atoms): 6 s on 1 vCPU (Intel Xeon).", "phonopy, phonon dispersion from given force constants (16 atoms): 1 s on 1 vCPU (Intel Xeon).", "Together these used 18 vCPU-hours."]}}